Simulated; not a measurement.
{"formula": "Sr2PtSn6", "space_group": "Amm2", "property": "relaxed structure and formation energy", "method": {"name": "r²SCAN", "program": "dft", "known_error": "On alloys and other crystals with few anions or none in our tests, it missed measured formation enthalpies by 0.05 eV per atom and volumes by 1.5% on average. Its competing phases and elements may have used any of our builds. Put on one zero, their energies agreed within 0.13 meV per atom in nine of ten, but about one magnetic run in fifty ended in another state."}, "notes": ["A learned potential took the relaxation's first steps, and DFT finished it. No distortion of lower symmetry was looked for, except any that an order of spins or orbitals brings, so the crystal may be unstable against one.", "The values with spin–orbit coupling rest on a further run, with no atom moved. All the others leave it out.", "The hull is built from a list of measured and predicted phases of these elements, in the same method. Most of those were relaxed by a learned potential and then loosely by DFT, which in a few left the potential's cell as it was.", "In our tests the cohesive energies of 22 transition metals missed by 0.4 eV per atom on average, and a compound carries its elements' errors in proportion.", "The states at the Fermi level are averaged over about 0.1 eV.", "A label such as Sr1 counts that element's sites, in the structure's order.", "The formation energy is relative to fcc Sr (ferromagnetic in r²SCAN, unlike the real metal; the moments lower that metal by about 8 meV per Sr atom), fcc Pt and grey Sn.", "r²SCAN puts grey tin, the reference for Sn, about 0.1 eV per atom too far below white tin, the metal (against the real difference in Mehl et al., arXiv:2010.07168). So a metal's formation energy can be about 0.1 eV too high for each Sn atom, as our fit to measured intermetallics also finds, with a wide scatter. That changes its energy above the hull only where elemental Sn is a competing phase."], "structure": {"cell": {"a": 4.578, "b": 4.503, "c": 25.294}, "sites": [["Sr", "2a", 0, 0, 0], ["Sr", "2a", 0, 0, 0.3313], ["Pt", "2b", 0.5, 0, 0.5527], ["Sn", "2a", 0, 0, 0.6096], ["Sn", "2a", 0, 0, 0.7231], ["Sn", "2b", 0.5, 0, 0.1111], ["Sn", "2b", 0.5, 0, 0.2249], ["Sn", "2b", 0.5, 0, 0.4488], ["Sn", "2b", 0.5, 0, 0.8807]], "relaxed_in": "r²SCAN", "before_relaxation": {"source": "a calculated one from the Alexandria database", "space_group": "Amm2", "cell": {"a": 4.597, "b": 4.548, "c": 25.178}, "sites": [["Sr", "2a", 0, 0, 0], ["Sr", "2a", 0, 0, 0.3339], ["Pt", "2b", 0.5, 0, 0.5529], ["Sn", "2a", 0, 0, 0.6115], ["Sn", "2a", 0, 0, 0.7269], ["Sn", "2b", 0.5, 0, 0.1123], ["Sn", "2b", 0.5, 0, 0.2281], ["Sn", "2b", 0.5, 0, 0.4478], ["Sn", "2b", 0.5, 0, 0.8779]]}}, "values": {"formation_energy_eV_per_atom": -0.511, "energy_above_hull_meV_per_atom": 50, "cohesive_energy_eV_per_atom": 3.72, "band_gap_eV": 0.0, "states_at_fermi_level_per_eV_per_atom": 0.37, "unenhanced_sommerfeld_coefficient_mJ_per_K2_per_mol_of_atoms": 0.88, "density_g_per_cm3": 6.9, "volume_Å3_per_atom": 28.97, "magnetic_order": "none", "formation_energy_with_spin_orbit_eV_per_atom": -0.505, "band_gap_with_spin_orbit_eV": 0.0, "states_at_fermi_level_with_spin_orbit_per_eV_per_atom": 0.38, "dimensions_of_bonding": 3, "is_polar": true, "nearest_neighbours_Å": {"Pt–Sn": 2.63, "Sn–Sn": 2.84, "Sr–Sn": 3.44}, "neighbours": {"Sr1": "10 Sn at 3.46 to 3.79 Å and 4 Pt at 3.48 Å", "Sr2": "10 Sn at 3.44 to 3.75 Å", "Pt": "5 Sn (1 at 2.63, 2 at 2.69 and 2 at 2.70 Å) and 4 Sr at 3.48 Å", "Sn1 and Sn3": "2 Pt at 2.69 to 2.70 Å, 5 Sn at 2.87 to 3.21 Å and 2 Sr at 3.57 to 3.62 Å", "Sn2 and Sn4": "5 Sn at 2.87 to 3.21 Å and 2 Sr at 3.53 to 3.54 Å", "Sn5": "1 Pt at 2.63 Å, 2 Sn at 2.84 Å and 6 Sr (4 at 3.46 and 2 at 3.75 Å)", "Sn6": "2 Sn at 2.84 Å (105° apart) and 6 Sr (4 at 3.44 and 2 at 3.79 Å)"}, "lowest_mixture_of_other_formulas": [{"formula": "SrPtSn3", "space_group": "I4mm", "share_of_atoms": 0.556, "formation_energy_eV_per_atom": -0.648, "structure_is_by_analogy": true}, {"formula": "SrSn2", "space_group": "P6_3mc", "share_of_atoms": 0.333, "formation_energy_eV_per_atom": -0.604, "structure_is_by_analogy": true}, {"formula": "Sn", "share_of_atoms": 0.111}], "energy_above_that_mixture_meV_per_atom": 50}, "notes_on_the_results": {"notes": ["Another structure of this formula, one from Alexandria in space group P-3m1, lies 10 meV per atom above the crystal.", "No moments survive from a start with parallel spins."]}, "run_times": {"relaxation_and_ground_state": ["The learned potential PET-MAD, first guess at the structure, which DFT may not use (9 atoms): 20 s on 4 vCPUs (AMD EPYC).", "r²SCAN single point, 4 runs (9 atoms): from 19 s (40 k-points, spin-polarised) to 36 s (432 k-points) on 4 vCPUs, summing to 1.7 min.", "r²SCAN relaxation, 2 runs (9 atoms): 11 s (160 k-points, 6 steps) and 43 s (432 k-points, 5 steps) on 16 vCPUs.", "r²SCAN single point with band energies (9 atoms, 243 k-points, bands at 152 k-points): 22 s on 16 vCPUs (AMD EPYC).", "r²SCAN single point with density of states (9 atoms, 100 k-points, 800-point k-mesh for the density of states): 14 s on 16 vCPUs (AMD EPYC).", "r²SCAN+SOC single point with density of states (9 atoms, 100 k-points, 800-point k-mesh for the density of states): 49 s on 16 vCPUs (AMD EPYC).", "Together these used 45 vCPU-minutes."]}}